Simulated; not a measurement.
{"formula": "Zr2AuGa2", "space_group": "P4/mbm", "property": "electric field gradients and quadrupole couplings", "method": {"name": "r²SCAN", "program": "dft", "known_error": "These runs use's own PAW data, which differ from the ground state's."}, "notes": ["The gradients are for atoms at rest. Vzz is the tensor's principal value of largest size. A coupling is the size of eQVzz/h, for the isotope's tabulated quadrupole moment Q (Stone, IAEA, INDC(NDS)-0833, 2021).", "Spin–orbit coupling is left out, which can move the gradients at and beside Au. In our tests it moved some heavy elements' by next to nothing, and Bi's in Bi₂Se₃ by over half."], "caution": "Some of these results are doubtful; see the notes after them.", "values": {"sites": {"Zr": {"Vzz_1e21_V_per_m2": -7.66, "asymmetry": 0.01, "isotope": "91Zr", "quadrupole_coupling_size_MHz": 32.6, "highest_NQR_line_MHz": 9.78}, "Au": {"Vzz_1e21_V_per_m2": -6.3, "asymmetry": 0.0, "Vzz_axis": "along c", "isotope": "197Au", "quadrupole_coupling_size_MHz": 83.3, "highest_NQR_line_MHz": 41.6}, "Ga": {"Vzz_1e21_V_per_m2": -6.19, "asymmetry": 0.15, "isotope": "69Ga", "quadrupole_coupling_size_MHz": 25.6, "highest_NQR_line_MHz": 12.8}}}, "structure": {"cell": {"a": 6.617, "c": 4.2}, "sites": [["Zr", "4g", 0.1672, 0.6672, 0], ["Au", "2b", 0, 0, 0.5], ["Ga", "4h", 0.3665, 0.8665, 0.5]], "relaxed_in": "r²SCAN", "starting_structure": "a calculated one from the Alexandria database"}, "ground_state": {"method": "r²SCAN", "program": "dft", "energy_above_hull_meV_per_atom": 5, "magnetic_order": "none"}, "notes_on_the_results": {"notes": ["By Löwdin's projections in the DFT code, Au's d orbitals hold 9.48 electrons, and dxy + dx²−y² − (dxz + dyz)/2 − dz² is −0.11, with z along the axis of Vzz. These counts move charge from anions to cations, so they compare only between sites with like neighbours, and to about 0.03 electron. A positive imbalance makes Vzz more positive, but uneven p orbitals, which aren't counted, often outweigh it.", "The gradient at Au is less sure than the known error says. Those of linear gold(I) were 11 to 38% too small, and those of square-planar gold(III) up to 1.9 mm/s off, most of all where the measured one is near zero.", "At Zr and Ga, a coarser mesh of k-points may change the gradient by up to a quarter, or by 0.04 × 10²¹ V/m² where it is small."]}, "run_times": {"this_property": ["r²SCAN single point with electric field gradients (10 atoms, 2,106 k-points): 92 s on 4 vCPUs (Intel Xeon).", "r²SCAN single point with electric field gradients on a coarser k-mesh as a check (10 atoms, 980 k-points): 70 s on 4 vCPUs (Intel Xeon).", "r²SCAN single point (10 atoms, 504 k-points): 28 s on 4 vCPUs (AMD EPYC).", "Together these used 13 vCPU-minutes."]}}